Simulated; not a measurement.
{"formula": "YRh3Ge2", "space_group": "P6/mmm", "property": "optical response and colour of a metal", "method": {"name": "r²SCAN", "program": "dft", "known_error": "In our tests on 21 metals, its reflectance near 633 nm missed the measured one by 4 percentage points in the median, but by 19 to 28 in copper, TiN and AuAl₂, and in an earlier test by 38 in VN."}, "notes": ["The spectrum is that of independent particles, without local fields or spin–orbit coupling. The free electrons' damping isn't calculated, but taken as 0.1 eV. The transitions between bands are smeared by 0.1 eV, and their lifetimes, which would smooth peaks and dips, are left out.", "A reflectance is a flat surface's at normal incidence, and the colour is that of its mirror reflection in daylight. They and ε are means over polarisations. The film is free-standing and has that mean ε, and the sunlight is AM1.5G. The sphere is far smaller than the wavelength, and a value for a range is a mean over photon energy. The dip is the lowest clear local minimum from 390 to 750 nm, and its place is only rough.", "The lowest plasmon is taken as the first energy at which ε₁ rises through zero with an ε₂ under 2, or under 5 if that zero is sharp. The strongest peak of energy loss can lie far higher. Over 8 eV ε₁ often grazes zero, so the plasmon can be many eV wide, and another zero could have counted. Its energy hasn't been tested against measurement."], "structure": {"cell": {"a": 5.56, "c": 3.76}, "sites": [["Y", "1a", 0, 0, 0], ["Rh", "3g", 0.5, 0, 0.5], ["Ge", "2c", "1/3", "2/3", 0]], "relaxed_in": "r²SCAN", "starting_structure": "a calculated one from the Open Quantum Materials Database"}, "values": {"unscreened_plasma_energy_of_free_electrons_eV": 5.14, "least_unscreened_plasma_energy_over_polarisations_eV": 2.69, "polarisation_of_plasmon_and_onset": "along c", "lowest_plasmon_eV": 18.25, "interband_onset_eV": null, "reflectance_percent": {"450 nm": 40, "550 nm": 59, "633 nm": 68, "650 nm": 67}, "permittivity_at_633_nm": {"ε1": -5.9, "ε2": 22}, "dip_in_reflectance": {"wavelength_nm": 470, "reflectance_percent": 39}, "interband_ε2": {"0.5 eV": 30, "0.75 eV": 33, "1 eV": 38, "1.25 eV": 25, "1.5 eV": 17, "2 eV": 20, "3 eV": 12, "5 eV": 6.4}, "plasmonic_quality_−ε1/ε2_at_633_nm": 0.27, "colour_CIELAB": {"L*": 81, "a*": 4, "b*": 19, "C*": 20}, "sunlight_absorbed_by_an_opaque_piece_percent": 39, "daylight_through_a_10_nm_film_percent": 33, "width_of_hyperbolic_range_eV": 0.0, "absorption_of_a_small_sphere_in_water_um2_per_um3": {"400 to 700 nm": 19, "700 to 1350 nm": 3.4}, "mean_interband_ε2_from_800_to_2500_nm": 29}, "ground_state": {"method": "r²SCAN", "program": "dft", "energy_above_hull_meV_per_atom": 25, "magnetic_order": "none"}, "notes_on_the_results": {"notes": ["The free electrons' plasma energy is 5.14 eV (2.7 across c and 8.1 along c). The plasmon is given for light polarised along c, where the crystal conducts best. That polarisation's ε₁ first rises through zero at 2.61 eV, but with an ε₂ of 7.8 that is too damped to count as a plasmon. The lowest zero that is sharp, or has little loss, is the plasmon at 18.25 eV.", "Up to 8 eV, the mean ε₂ of the transitions between bands has local peaks of 39 at 0.9 eV, 23 at 1.9 eV, 12 at 3.0 eV and 8.3 at 6.6 eV. For light polarised along c, the ε₂ of the transitions between bands is already over 1 at 0.3 eV, the lowest energy that is looked at, so no onset is given. A clear window, in which it stays under 1 just above the plasmon, is looked for only where the plasmon lies under 5 eV.", "At 633 nm, by axis, ε is −1.8 + 29i across c and −14 + 6.4i along c. Depending on the polarisation, it reflects 61% across c and 82% along c, a contrast of 21 points.", "Between 0.5 and 5 eV, a small sphere of it in water absorbs with its most prominent peak at 2.42 eV, where its cross-section for each volume is 29 μm² per μm³ and ε is −3.2 + 6.3i for the polarisation that absorbs most. By 5 eV that cross-section has risen further, to 48. The sphere's plasmon needs ε₁ near −3.5 and a small ε₂.", "From 4.08 eV to 6.69 eV, ε₁ is negative for one polarisation and positive for another, and that is the widest of several such stretches. But to count as hyperbolic it has to be larger in size than ε₂ in both, and no such range is 0.05 eV wide. Within that stretch it comes nearest at 4.67 eV, where ε is 1.6 + 5.8i across c and −2.1 + 7.5i along c.", "The remaining notes are on the crystal's structure and ground state.", "The crystal lies 25 meV per atom above another structure of this formula, one built by analogy with a form of YRh₃Si₂, in space group Imma."]}, "run_times": {"this_property": ["r²SCAN single point with independent-particle optics (6 atoms, 768 k-points, 98 bands, k·p interpolation between the k-points): 58 s on 4 vCPUs (Intel Xeon)."]}}